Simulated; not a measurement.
{"formula": "HfFe6Sn6", "space_group": "P6/mmm", "property": "magnetic moments under pressure", "method": {"name": "r²SCAN, from cells of slightly less and more volume with the shape and atoms relaxed, at 0 K", "program": "dft", "known_error": "In our tests of r²SCAN on three strongly magnetic metals, the net moment's fall with pressure was within 12% of the measured one in two of them, but three times too small in YFe₂, and in 29 crystals whose d ln m/d ln V was 1 or more, another meta-GGA found no magnetic order in half, and typically differed by a factor of two in the rest."}, "notes": ["The values leave out spin–orbit coupling.", "The remaining notes are on the crystal's structure and ground state.", "r²SCAN puts the magnetic metals Cr, Fe and Co too low in energy beside many of their compounds, so one that has been made can seem unstable, most of all where that element is among its competing phases. r²SCAN puts grey tin, the reference for Sn, about 0.1 eV per atom too far below white tin, the metal (against the real difference in Mehl et al., arXiv:2010.07168). So a metal's formation energy can be about 0.1 eV too high for each Sn atom, as our fit to measured intermetallics also finds, with a wide scatter. That changes its energy above the hull only where elemental Sn is a competing phase.", "r²SCAN can give a metal moments that are too large, or that the real one lacks, and can choose the wrong order."], "values": {"log_moment_slope_with_log_volume": 0.72, "hydrostatic_bulk_modulus_GPa": 114}, "structure": {"cell": {"a": 5.35, "c": 8.935}, "sites": [["Hf", "1a", 0, 0, 0], ["Fe", "6i", 0.5, 0, 0.2476], ["Sn", "2c", "1/3", "2/3", 0], ["Sn", "2d", "1/3", "2/3", 0.5], ["Sn", "2e", 0, 0, 0.3268]], "relaxed_in": "r²SCAN", "starting_structure": "a guess, made by putting other elements into another crystal's structure, and relaxing or resizing it with learned potentials"}, "ground_state": {"method": "r²SCAN", "program": "dft", "energy_above_hull_meV_per_atom": 65, "magnetic_order": "antiferromagnetic"}, "notes_on_the_results": {"notes": ["With 2% less and more volume (steps of 0.02 in ln V), and the shape and atoms relaxed, in the same magnetic order, the pressure changes by +2.39 and −2.15 GPa, which is a bulk modulus of 114 GPa. Each 1% of volume changes a by 0.33% and c by 0.34%.", "The integral of the spin density's size, which is 1.39 μB per atom, changes by −1.44% when squeezed and by +1.42% when stretched, so d ln m/d ln V is 0.72."]}, "run_times": {"this_property": ["r²SCAN relaxation in a fixed cell, 5 runs (13 atoms, 486 k-points, spin-polarised): from 35 s to 82 s (both of those: 3 steps) on 16 vCPUs, summing to 4.6 min."]}}